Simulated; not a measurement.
{"formula": "Cd(C2H6OS)2(SCN)2", "space_group": "P-1", "property": "refractive index and optical absorption", "method": {"name": "r²SCAN+rVV10 by independent particles, moved to HSE06's gap, without excitons, local fields, phonons or spin–orbit coupling", "program": "dft", "known_error": "In our tests on 54 crystals with direct gaps over 1.2 eV, it missed the refractive index measured below the gap by 3% on average, while Abbe numbers were about a quarter too high, and absorption near the edge was often only half the measured."}, "notes": ["Local fields would lower the index and the absorption most for light polarised perpendicular to its chains.", "Coordinates of k are in the reciprocal axes of the conventional cell.", "The remaining notes are on the crystal's structure and ground state.", "The gap in r²SCAN+rVV10 is typically 20 to 30% too narrow, by our tests."], "structure": {"cell": {"a": 5.837, "b": 7.786, "c": 8.081, "alpha": 112.37, "beta": 103.79, "gamma": 95.83}, "sites": [["N", "2i", 0.2532, 0.8104, 0.897], ["H", "2i", 0.0358, 0.7978, 0.5293], ["H", "2i", 0.1573, 0.435, 0.5891], ["H", "2i", 0.1198, 0.6043, 0.3608], ["H", "2i", 0.3203, 0.0752, 0.5406], ["H", "2i", 0.5257, 0.3003, 0.6869], ["H", "2i", 0.51, 0.1205, 0.772], ["Cd", "1a", 0, 0, 0], ["C", "2i", 0.0281, 0.332, 0.6006], ["C", "2i", 0.4078, 0.1806, 0.6843], ["C", "2i", 0.4116, 0.7742, 0.8327], ["O", "2i", -0.0069, 0.8984, 0.2345], ["S", "2i", 0.181, 0.2736, 0.7857], ["S", "2i", 0.3739, 0.284, 0.2615]], "relaxed_in": "r²SCAN+rVV10", "starting_structure": "a measured one from the Crystallography Open Database"}, "values": {"refractive_index_at_long_wavelengths": 1.76, "electronic_permittivity": 3.1, "refractive_index_at_589_nm": 1.79, "refractive_index_at_589_nm_by_polarisation": {"at 40° from c": 1.67, "at 7° from b": 1.69, "at 20° from a": 2.0}, "birefringence_at_long_wavelengths": 0.305, "birefringence_at_589_nm": 0.337, "abbe_number": 32, "onset_of_direct_absorption_at_1_per_μm_eV": 5.31, "onset_above_band_gap_eV": 0.1, "onset_of_direct_absorption_at_10_per_μm_eV": 5.6, "direct_absorption_at_589_nm_per_μm": 0, "efficiency_of_an_ideal_solar_cell_0.5_μm_thick_by_direct_absorption_percent": 0.0}, "ground_state": {"method": "r²SCAN+rVV10", "program": "dft", "energy_above_hull_meV_per_atom": 238, "magnetic_order": "none"}, "notes_on_the_results": {"notes": ["Every transition is moved up by 0.86 eV, which makes the least direct gap 5.22 eV, as in HSE06. That is also its band gap, to within 0.02 eV.", "The transition across r²SCAN+rVV10's least direct gap, at the zone-boundary point k = (0, 0, 0.5), is forbidden or nearly so: its Kane energy 2|p|²/m is under 0.01 eV. The first transition at that point whose mean Kane energy is 1 eV or more lies 0.62 eV higher.", "Some polarisation reaches 1 per μm at 5.27 eV, and at 5.56 eV all of them do, a spread of 0.29 eV. The first polarisation lies at 40° from a and the last at 15° from b, 73° apart.", "Up to 12 eV, the mean ε₂, smoothed, has peaks of 4.8 at 6.5 eV and 3.0 at 10.2 eV.", "The onsets share the error of HSE06's gap. In our tests on crystals other than halides to which it gave 4 to 6 eV, HSE06 missed 14 measured band gaps by 0.4 eV on average, nearly always too narrow, and 28 edges of absorption by as much, either way.", "The remaining notes are on the crystal's structure and ground state.", "Its volume ends 6% smaller than in the measured structure from which it began. The calculation leaves out thermal and zero-point expansion."]}, "run_times": {"this_property": ["HSE06 single point with band energies (27 atoms, 24 k-points, bands at 6 k-points): 28 s on 16 vCPUs (AMD EPYC).", "r²SCAN+rVV10 single point with independent-particle optics, 2 runs (27 atoms, 60 k-points): 16 s (1 k-point for the optics, 44 empty bands) and 2.3 min (73 empty bands) on 16 vCPUs (AMD EPYC).", "Together these used 49 vCPU-minutes."]}}